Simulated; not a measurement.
{"material": "amorphous SiO₂/largely crystalline HfO₂ with an oxide layer of 75% Pm and 25% Sn", "family": "dipole layers between amorphous silica and largely crystalline hafnia", "design": {"dopant": "Sn", "codopant": "Pm", "share": 75}, "added_cations_1e14_per_cm2": {"Pm": 5.44, "Sn": 1.81}, "method": "Learned potentials made this structure. NEP89 quenched the two films, and PET-MAD relaxed them, and then, with every mass set to 25 u, melted the middle of the stack at 5000 K, held it at 3200 K for 4.5 ps, cooled it to 1400 K in 9 ps and then to 100 K, and relaxed it. r²SCAN in our DFT code at 500 eV (PAW, Γ point, dipole correction) then relaxed it for up to 12 steps, towards 0.12 eV/Å. Atoms tagged 0 stayed where the potentials put them, and those tagged 2 moved as one body. The undoped stacks' and crystalline oxides' values were calculated beforehand in our DFT code, with the same PAW files. A threshold shift is the vacuum step of a blank, which is the same stack with a layer of HfO₂, less this stack's. The learned potential is poor for open 4f shells, so it melted La in place of Pm, and only the DFT relaxation tells the two apart. There Pm is trivalent, with its 4f electrons held in the core, so their levels are left out of the gap.", "check_against_measurements": "This method missed its check: for six elements, differences between mean shifts were 0.32 V off, where 0.25 was allowed and predicting no change gives 0.44. That supports a large change's direction, and not its size. The other quantities are unchecked. No measured shift was compared for Pm. No measured shift was compared for Sn.", "limits": "There is no silicon channel, gate metal or fixed charge, and the layer was put at the interface by hand. The potentials have no explicit long-range electrostatics. PET-MAD's energies favour large dipoles more than r²SCAN's do, so it probably exaggerates differences between layers. The slab's free faces can set its gap. The melt's height is fixed by an assumed volume for each oxide, which the added thickness mostly repeats.", "note": "This is one small glass. Its step scatters from glass to glass by 0.6 to 1.2 V, depending on the layer, so only the mean of many is a prediction. A state's shares are as our DFT code divides it among the atoms, and another division would give other shares.", "caution": "Some of these results are doubtful; see the notes after them.", "zero_of_the_shifts": "The blank only adds HfO₂ to HfO₂, which should shift nothing, yet its vacuum step lies 0.26 ± 0.05 V from that of the stack with no layer, for an unknown cause. So the zero of these shifts is unsure by about that much, and those from the blank were mostly more negative than the measured ones.", "threshold_shift_of_all_cells_V": {"mean": -0.425, "standard_error": 0.08, "cells": 123, "mean_from_the_stack_with_no_layer": -0.168}, "r2SCAN": {"vacuum_step_hafnia_less_silica_eV": -2.327, "slab_gap_eV": 3.32, "highest_filled_state_shares": {"O": 0.94, "Si": 0.04, "Hf": 0.0, "Pm": 0.01, "Sn": 0.0}, "lowest_empty_state_shares": {"O": 0.4, "Si": 0.0, "Hf": 0.6, "Pm": 0.0, "Sn": 0.0}, "threshold_shift_V": 0.739, "largest_force_left_eV_per_angstrom": 0.111, "dopants": {"Pm": {"effective_coordination_number": 5.3, "oxygen_bond_angstrom": 2.374, "share_of_its_oxygens_on_Si": 0.57, "share_of_its_oxygens_on_Hf": 0.5}, "Sn": {"effective_coordination_number": 5.17, "oxygen_bond_angstrom": 2.023, "share_of_its_oxygens_on_Si": 0.73, "share_of_its_oxygens_on_Hf": 0.27}}, "Si_O_Si_bridges": 38, "oxygens_on_one_Si": 20, "O_O_bonds": 0}, "structure_from_the_learned_potentials": {"cell_angstrom": [10.5, 10.5, 29.0], "elements": "O Si O O Si O O O O O O O Si Si O O Si Si O O Si O O O O O O Si Si O Si Si O Si Si Si O Si O O O Si Si O O O O O Si Si O O Si Si O O O O O O Si O O O O Si O O O O Si O O O O Hf O O Hf O O O O O O O Hf O O O O O O Hf O O O O Hf O O O Hf Hf O O Hf Hf O O O O O O O O Hf O Hf O Hf Hf O Hf O Hf O Hf O Hf Hf O Hf O O Hf O Hf Hf O O Hf O Hf O O O O O Pm Pm O O Pm O O O Pm Sn O Sn Pm O O Pm", "tags": "111010100010011100000100100111111011000101011111000100100001010010110010122222112211112221212122112212111122211111121222122221212111212122211211111111111111111111111", "positions_angstrom": [[4.685, 9.622, 18.331], [0.993, 5.549, 13.019], [10.332, 5.104, 11.97], [10.174, 3.996, 5.043], [4.068, 0.064, 11.426], [6.128, 1.006, 5.521], [7.224, 4.869, 16.201], [4.032, 7.667, 8.144], [0.287, 7.834, 7.359], [8.171, 8.088, 7.708], [0.108, 1.074, 10.028], [9.475, 1.37, 5.434], [5.433, 10.312, 6.415], [3.794, 3.138, 8.996], [9.738, 8.565, 9.7], [8.877, 0.188, 11.918], [9.619, 8.668, 8.109], [2.504, 10.096, 6.677], [2.319, 4.42, 5.422], [2.261, 8.677, 5.875], [0.765, 8.012, 5.814], [6.867, 6.764, 9.832], [1.303, 0.606, 6.304], [10.314, 9.224, 5.204], [2.606, 0.306, 16.231], [5.412, 8.695, 6.098], [7.575, 3.194, 5.345], [8.55, 5.725, 16.51], [1.611, 1.692, 10.303], [3.836, 4.073, 10.288], [6.454, 6.306, 11.353], [9.121, 1.256, 10.712], [10.338, 4.228, 9.566], [4.936, 7.294, 6.84], [1.322, 2.691, 14.189], [10.368, 3.757, 11.076], [6.409, 2.52, 7.647], [6.594, 1.3, 8.708], [6.242, 6.45, 7.287], [1.307, 3.018, 11.264], [8.523, 5.543, 8.267], [0.95, 8.253, 14.345], [10.264, 0.127, 6.088], [7.873, 1.122, 9.642], [9.673, 4.536, 16.578], [4.446, 9.666, 10.075], [6.398, 4.778, 11.89], [2.433, 5.875, 12.397], [9.132, 2.937, 5.752], [0.816, 5.0, 5.675], [6.099, 10.469, 7.898], [0.287, 6.904, 13.611], [6.217, 2.586, 6.022], [9.75, 4.507, 8.141], [0.35, 1.776, 13.33], [9.269, 3.171, 7.356], [0.504, 5.069, 7.273], [4.152, 6.164, 5.964], [0.719, 6.55, 5.111], [2.404, 2.221, 8.992], [3.755, 4.588, 6.194], [0.356, 9.438, 13.418], [2.544, 9.824, 8.269], [3.454, 4.271, 7.758], [2.572, 0.717, 11.136], [7.463, 6.754, 8.28], [8.433, 2.072, 14.682], [5.046, 6.878, 11.982], [3.888, 0.28, 6.274], [4.923, 3.544, 5.696], [3.383, 8.763, 9.197], [9.679, 10.195, 7.551], [1.156, 4.356, 14.094], [2.8, 2.445, 21.937], [0.074, 2.436, 22.132], [4.204, 7.686, 22.427], [2.832, 0.688, 23.888], [8.084, 0.688, 23.888], [2.544, 5.851, 19.842], [9.048, 7.746, 20.315], [0.068, 5.933, 22.136], [8.078, 4.187, 23.903], [9.602, 0.78, 20.332], [5.57, 2.487, 18.905], [3.156, 5.881, 17.942], [7.9, 2.096, 17.846], [9.451, 4.183, 22.427], [2.828, 4.185, 23.898], [0.393, 0.682, 23.947], [1.914, 0.919, 19.376], [2.791, 5.931, 21.94], [3.89, 9.475, 12.62], [8.041, 5.931, 21.942], [8.563, 9.642, 19.621], [8.05, 2.447, 21.942], [0.074, 9.431, 22.128], [0.933, 2.567, 15.767], [8.537, 6.923, 15.411], [1.541, 2.436, 23.519], [8.08, 7.684, 23.892], [3.612, 7.614, 20.257], [5.639, 7.691, 23.957], [8.998, 8.833, 16.371], [3.847, 2.013, 15.807], [1.814, 3.732, 19.593], [0.522, 8.377, 15.898], [4.204, 4.187, 22.427], [6.792, 2.439, 23.524], [5.32, 9.436, 22.135], [7.079, 0.555, 19.824], [5.062, 1.187, 11.968], [2.541, 7.955, 14.22], [7.509, 9.472, 17.733], [8.681, 6.66, 17.838], [2.067, 9.05, 18.221], [0.389, 7.684, 23.952], [9.23, 2.428, 16.394], [5.644, 0.687, 23.95], [9.456, 7.682, 22.424], [5.637, 4.187, 23.956], [3.598, 2.503, 19.608], [4.21, 0.689, 22.423], [2.828, 7.684, 23.894], [6.788, 5.936, 23.527], [5.325, 2.44, 22.134], [7.468, 2.708, 19.722], [5.317, 5.939, 22.141], [6.129, 0.456, 17.996], [2.798, 9.435, 21.939], [3.217, 9.538, 19.73], [9.063, 5.856, 19.64], [9.483, 3.826, 20.26], [1.54, 9.432, 23.519], [8.377, 9.426, 14.58], [8.05, 9.434, 21.94], [0.451, 2.301, 19.936], [0.386, 4.183, 23.953], [9.461, 0.684, 22.422], [6.79, 9.436, 23.521], [3.303, 2.831, 17.604], [0.591, 5.934, 19.229], [1.536, 5.931, 23.523], [4.105, 4.373, 20.269], [1.037, 0.2, 17.46], [2.897, 2.358, 13.993], [7.32, 4.672, 19.247], [5.428, 0.948, 16.206], [9.973, 9.523, 18.207], [5.166, 6.905, 15.972], [9.349, 8.262, 11.826], [1.45, 4.432, 17.17], [9.921, 0.383, 16.076], [4.206, 0.723, 20.377], [4.523, 3.342, 12.187], [2.492, 7.992, 10.329], [0.107, 2.136, 18.019], [7.537, 7.039, 12.352], [3.589, 8.47, 16.433], [3.264, 7.681, 12.151], [4.705, 3.826, 15.502], [9.437, 0.501, 13.922], [5.306, 4.788, 17.535], [9.104, 2.772, 11.309], [5.047, 1.988, 9.362], [6.399, 6.112, 14.33]]}, "structure_after_r2SCAN": {"cell_angstrom": [10.5, 10.5, 29.0], "elements": "O Si O O Si O O O O O O O Si Si O O Si Si O O Si O O O O O O Si Si O Si Si O Si Si Si O Si O O O Si Si O O O O O Si Si O O Si Si O O O O O O Si O O O O Si O O O O Si O O O O Hf O O Hf O O O O O O O Hf O O O O O O Hf O O O O Hf O O O Hf Hf O O Hf Hf O O O O O O O O Hf O Hf O Hf Hf O Hf O Hf O Hf O Hf Hf O Hf O O Hf O Hf Hf O O Hf O Hf O O O O O Pm Pm O O Pm O O O Pm Sn O Sn Pm O O Pm", "tags": "111010100010011100000100100111111011000101011111000100100001010010110010122222112211112221212122112212111122211111121222122221212111212122211211111111111111111111111", "positions_angstrom": [[5.04, 9.469, 18.041], [1.152, 5.463, 12.919], [10.391, 4.954, 12.037], [10.174, 3.996, 5.043], [4.193, -0.026, 11.385], [6.128, 1.006, 5.521], [7.604, 4.71, 16.049], [4.032, 7.667, 8.144], [0.287, 7.834, 7.359], [8.171, 8.088, 7.708], [0.238, 1.019, 9.943], [9.475, 1.37, 5.434], [5.433, 10.312, 6.415], [3.826, 3.188, 9.005], [9.738, 8.547, 9.704], [9.077, 0.082, 11.82], [9.619, 8.668, 8.109], [2.504, 10.096, 6.677], [2.319, 4.42, 5.422], [2.261, 8.677, 5.875], [0.765, 8.012, 5.814], [6.867, 6.76, 9.822], [1.303, 0.606, 6.304], [10.314, 9.224, 5.204], [3.05, 0.15, 16.013], [5.412, 8.695, 6.098], [7.575, 3.194, 5.345], [8.91, 5.619, 16.292], [1.734, 1.657, 10.248], [3.896, 4.076, 10.318], [6.605, 6.3, 11.356], [9.234, 1.159, 10.6], [10.295, 4.248, 9.585], [4.936, 7.294, 6.84], [1.731, 2.643, 13.999], [10.421, 3.679, 11.051], [6.409, 2.52, 7.647], [6.594, 1.3, 8.708], [6.242, 6.45, 7.287], [1.381, 2.994, 11.147], [8.523, 5.543, 8.267], [1.236, 8.169, 14.201], [10.264, 0.127, 6.088], [7.932, 1.093, 9.582], [10.087, 4.474, 16.345], [4.511, 9.596, 10.02], [6.577, 4.755, 11.884], [2.508, 5.832, 12.181], [9.132, 2.937, 5.752], [0.816, 5.0, 5.675], [6.099, 10.469, 7.898], [0.49, 6.844, 13.52], [6.217, 2.586, 6.022], [9.75, 4.507, 8.141], [0.723, 1.696, 13.22], [9.269, 3.171, 7.356], [0.504, 5.069, 7.273], [4.152, 6.164, 5.964], [0.719, 6.55, 5.111], [2.518, 2.185, 8.93], [3.755, 4.588, 6.194], [0.702, 9.343, 13.227], [2.544, 9.824, 8.269], [3.454, 4.271, 7.758], [2.765, 0.768, 11.1], [7.463, 6.754, 8.28], [8.756, 2.002, 14.484], [5.236, 6.854, 12.08], [3.888, 0.28, 6.274], [4.923, 3.544, 5.696], [3.386, 8.752, 9.175], [9.679, 10.195, 7.551], [1.463, 4.292, 13.993], [3.183, 2.346, 21.684], [0.457, 2.338, 21.879], [4.587, 7.587, 22.174], [3.215, 0.589, 23.635], [8.467, 0.59, 23.635], [2.93, 5.754, 19.576], [9.453, 7.647, 20.071], [0.451, 5.834, 21.883], [8.461, 4.088, 23.65], [10.004, 0.676, 20.092], [5.96, 2.404, 18.671], [3.491, 5.756, 17.664], [8.289, 1.978, 17.619], [9.834, 4.085, 22.174], [3.211, 4.086, 23.645], [0.776, 0.583, 23.694], [2.309, 0.82, 19.092], [3.174, 5.832, 21.687], [3.902, 9.402, 12.561], [8.424, 5.832, 21.689], [8.949, 9.546, 19.375], [8.434, 2.348, 21.689], [0.457, 9.332, 21.875], [1.503, 2.442, 15.604], [8.791, 6.81, 15.197], [1.924, 2.337, 23.266], [8.464, 7.585, 23.64], [4.0, 7.51, 20.008], [6.022, 7.592, 23.704], [9.303, 8.701, 16.173], [4.222, 1.946, 15.551], [2.208, 3.63, 19.354], [0.821, 8.366, 15.749], [4.587, 4.088, 22.174], [7.176, 2.34, 23.271], [5.703, 9.337, 21.882], [7.471, 0.476, 19.597], [5.355, 0.929, 11.897], [2.807, 7.76, 14.179], [7.857, 9.374, 17.53], [9.068, 6.582, 17.603], [2.423, 8.906, 17.988], [0.772, 7.586, 23.699], [9.575, 2.373, 16.177], [6.027, 0.588, 23.697], [9.839, 7.583, 22.171], [6.02, 4.088, 23.703], [4.004, 2.413, 19.343], [4.593, 0.59, 22.17], [3.212, 7.585, 23.642], [7.171, 5.838, 23.274], [5.708, 2.341, 21.881], [7.858, 2.622, 19.469], [5.7, 5.84, 21.888], [6.47, 0.347, 17.792], [3.181, 9.336, 21.686], [3.599, 9.428, 19.454], [9.445, 5.757, 19.387], [9.868, 3.72, 20.012], [1.923, 9.333, 23.266], [8.763, 9.329, 14.382], [8.433, 9.336, 21.687], [0.847, 2.183, 19.689], [0.769, 4.084, 23.7], [9.844, 0.585, 22.169], [7.174, 9.337, 23.268], [3.736, 2.8, 17.349], [0.971, 5.794, 18.966], [1.92, 5.832, 23.27], [4.492, 4.289, 20.008], [1.427, 0.094, 17.169], [3.308, 2.37, 13.699], [7.7, 4.582, 18.982], [5.815, 0.946, 16.034], [10.339, 9.453, 17.975], [5.509, 6.733, 15.874], [9.514, 8.242, 11.84], [1.792, 4.24, 17.055], [10.284, 0.363, 15.871], [4.6, 0.617, 20.108], [4.959, 3.088, 11.918], [2.531, 7.974, 10.315], [0.487, 2.109, 17.786], [7.739, 6.983, 12.317], [3.889, 8.247, 16.267], [3.42, 7.58, 12.061], [5.147, 3.746, 15.231], [9.787, 0.44, 13.753], [5.625, 4.679, 17.262], [9.198, 2.644, 11.285], [5.159, 2.05, 9.474], [6.686, 5.855, 14.219]]}, "notes_on_the_results": {"known_limit": "Where our DFT code holds a lanthanide's 4f shell in the core, it uses pslibrary's PAW files with an added f projector. That projector was set by agreement with VASP, so a repeat in VASP isn't wholly independent. "}, "run_times": ["melt and quench of 2 cells with the learned potential PET-MAD, 64 runs (165 atoms): 2,199 to 6,314 s each on 4 vCPUs (AMD EPYC, Intel Xeon).", "r²SCAN relaxation in our DFT code, 126 runs (165 atoms): 157 to 1,215 s each on 16 vCPUs (AMD EPYC, Intel Xeon).", "HSE06 single point in our DFT code, 4 runs (165 atoms): 413 to 1,012 s each on 16 vCPUs (AMD EPYC, Intel Xeon)."]}